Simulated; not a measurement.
{"formula": "Y3MgAu4", "space_group": "R-3m", "property": "Bader charges", "method": {"name": "r²SCAN, with Bader's analysis of the density", "program": "our DFT code", "known_error": "In our tests on over 100 crystals, our DFT code's and VASP's mean charges of an element differed by 0.01 e in the median, and by about 0.3 e at most, in perchlorates, where our DFT code's match a calculation with all the electrons."}, "notes": ["Sites are numbered by element in the order of the structure's list, and are given only where an element's atoms differ by 0.05 e or more.", "A Bader charge is not an oxidation state: in a salt it's usually smaller, and in an alloy it also counts how the atoms share the space.", "Our own script averages the atoms' charges, and gives any maximum of the density on a bond between two like atoms of a non-metal or metalloid to those atoms.", "Electrons between the atoms, as in an electride, count as an atom's unless the density has a maximum there.", "The values leave out spin–orbit coupling."], "values": {"mean_charges_e": {"Y": 1.76, "Mg": 1.51, "Au": -1.7}, "charges_of_unlike_sites_e": {"Au1": -1.83, "Au2": -1.57}, "mean_basin_volumes_Å3": {"Y": 15.0, "Mg": 7.3, "Au": 30.8}}, "structure": {"cell": {"a": 4.98, "c": 24.512}, "sites": [["Y", "3a", 0, 0, 0], ["Y", "6c", 0, 0, 0.2442], ["Mg", "3b", 0, 0, 0.5], ["Au", "6c", 0, 0, 0.1225], ["Au", "6c", 0, 0, 0.3719]], "relaxed_in": "r²SCAN", "starting_structure": "a calculated one from the Alexandria database"}, "ground_state": {"method": "r²SCAN", "program": "our DFT code", "energy_above_hull_meV_per_atom": 27, "magnetic_order": "none"}, "run_times": {"this_property": ["Our DFT code, r²SCAN single point with Bader charges (8 atoms, 500 k-points): 16 s on 4 vCPUs (AMD EPYC)."]}}